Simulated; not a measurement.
{"formula": "SrPd2Al9", "space_group": "I4_1/amd", "property": "Bader charges", "method": {"name": "r²SCAN, with Bader's analysis of the density", "program": "our DFT code", "known_error": "In our tests on over 100 crystals, our DFT code's and VASP's mean charges of an element differed by 0.01 e in the median, and by about 0.3 e at most, in perchlorates, where our DFT code's match a calculation with all the electrons."}, "notes": ["Sites are numbered by element in the order of the structure's list, and are given only where an element's atoms differ by 0.05 e or more.", "A Bader charge is not an oxidation state: in a salt it's usually smaller, and in an alloy it also counts how the atoms share the space.", "Our own script averages the atoms' charges, and gives any maximum of the density on a bond between two like atoms of a non-metal or metalloid to those atoms.", "Electrons between the atoms, as in an electride, count as an atom's unless the density has a maximum there."], "values": {"mean_charges_e": {"Sr": 1.3, "Pd": -2.98, "Al": 0.52}, "charges_of_unlike_sites_e": {"Al1": 0.83, "Al2": 0.48}, "mean_basin_volumes_Å3": {"Sr": 18.6, "Pd": 28.9, "Al": 14.7}}, "structure": {"origin_choice": 2, "cell": {"a": 10.784, "c": 7.174}, "sites": [["Sr", "4a", 0, 0.75, 0.125], ["Pd", "8d", 0, 0, 0.5], ["Al", "4b", 0, 0.25, 0.375], ["Al", "32i", 0.1228, 0.0478, 0.1847]], "relaxed_in": "r²SCAN", "starting_structure": "a calculated one from the Alexandria database"}, "ground_state": {"method": "r²SCAN", "program": "our DFT code", "energy_above_hull_meV_per_atom": 22, "magnetic_order": "none"}, "run_times": {"this_property": ["Our DFT code, r²SCAN single point with Bader charges (24 atoms, 256 k-points): 27 s on 16 vCPUs (AMD EPYC)."]}}